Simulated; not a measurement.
{"formula": "Ti4InGaC2", "space_group": "P-6m2", "property": "relaxed structure and formation energy", "method": {"name": "r²SCAN", "program": "dft", "known_error": "On alloys and other crystals with few anions or none in our tests, it missed measured formation enthalpies by 0.05 eV per atom and volumes by 1.5% on average. Its competing phases and elements may have used any of our builds. Put on one zero, their energies agreed within 0.13 meV per atom in nine of ten, but about one magnetic run in fifty ended in another state."}, "notes": ["A learned potential took the relaxation's first steps, and DFT finished it. No distortion of lower symmetry was looked for, except any that an order of spins or orbitals brings, so the crystal may be unstable against one.", "The hull is built from a list of measured and predicted phases of these elements, in the same method. Most of those were relaxed by a learned potential and then loosely by DFT, which in a few left the potential's cell as it was.", "In our tests the cohesive energies of 22 transition metals missed by 0.4 eV per atom on average, and a compound carries its elements' errors in proportion.", "The states at the Fermi level are averaged over about 0.1 eV.", "A label such as Ti1 counts that element's sites, in the structure's order.", "Our list of phases has no other structure of this formula, so none was compared."], "structure": {"cell": {"a": 3.101, "c": 13.749}, "sites": [["Ti", "2g", 0, 0, 0.3408], ["Ti", "2h", "1/3", "2/3", 0.177], ["In", "1a", 0, 0, 0], ["Ga", "1d", "1/3", "2/3", 0.5], ["C", "2i", "2/3", "1/3", 0.258]], "relaxed_in": "r²SCAN", "before_relaxation": {"source": "a calculated one from the Open Quantum Materials Database", "space_group": "P-6m2", "cell": {"a": 3.111, "c": 13.799}, "sites": [["Ti", "2g", 0, 0, 0.3403], ["Ti", "2h", "1/3", "2/3", 0.177], ["In", "1a", 0, 0, 0], ["Ga", "1d", "1/3", "2/3", 0.5], ["C", "2i", "2/3", "1/3", 0.2579]]}}, "values": {"formation_energy_eV_per_atom": -0.82, "energy_above_hull_meV_per_atom": 4, "cohesive_energy_eV_per_atom": 5.72, "band_gap_eV": 0.0, "states_at_fermi_level_per_eV_per_atom": 0.3, "unenhanced_sommerfeld_coefficient_mJ_per_K2_per_mol_of_atoms": 0.71, "density_g_per_cm3": 5.8, "volume_Å3_per_atom": 14.31, "magnetic_order": "none", "dimensions_of_bonding": 3, "is_polar": false, "nearest_neighbours_Å": {"Ti–C": 2.11, "Ti–Ga": 2.83, "Ti–In": 3.02}, "neighbours": {"Ti1": "3 C at 2.12 Å, 3 Ga at 2.83 Å and 9 Ti (3 at 2.88 and 6 at 3.10 Å)", "Ti2": "3 C at 2.11 Å, 9 Ti (3 at 2.88 and 6 at 3.10 Å) and 3 In at 3.02 Å", "In": "6 Ti at 3.02 Å and 6 In at 3.10 Å [anticuboctahedron]", "Ga": "6 Ti at 2.83 Å and 6 Ga at 3.10 Å [anticuboctahedron]", "C": "6 Ti (3 at 2.11 and 3 at 2.12 Å) [CTi₆ octahedron, angles 86 to 95°]"}, "lowest_mixture_of_other_formulas": [{"formula": "Ti2GaC", "space_group": "P6_3/mmc", "share_of_atoms": 0.5, "formation_energy_eV_per_atom": -0.852, "structure_is_from": "the Materials Project"}, {"formula": "Ti2InC", "space_group": "P6_3/mmc", "share_of_atoms": 0.5, "formation_energy_eV_per_atom": -0.794, "structure_is_from": "the Materials Project"}], "energy_above_that_mixture_meV_per_atom": 4}, "notes_on_the_results": {"notes": ["Through its 3 C, each Ti shares edges with 3 Ti, and corners with 9 Ti (Ti–C–Ti 94 to 179°). That count leaves out In and Ga.", "The formation energy is relative to ω-Ti (lower in r²SCAN than its usual form), tetragonal In, α-Ga and graphite.", "No lower state came from starting with parallel spins."]}, "run_times": {"relaxation_and_ground_state": ["The learned potential PET-MAD, first guess at the structure, which DFT may not use (8 atoms): 17 s on 4 vCPUs (AMD EPYC).", "r²SCAN single point, 5 runs (8 atoms): from 8 s (363 k-points, light settings) to 19 s (1,024 k-points) on 4 vCPUs (AMD EPYC), summing to 67 s.", "r²SCAN relaxation (8 atoms, 432 k-points, 5 steps): 18 s on 4 vCPUs (AMD EPYC).", "r²SCAN single point with band energies (8 atoms, 507 k-points, bands at 164 k-points): 24 s on 4 vCPUs (AMD EPYC).", "Together these used 8.4 vCPU-minutes."]}}